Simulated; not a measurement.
{"formula": "Mg4NCl5", "space_group": "C2/m", "property": "spin–orbit splittings at the band edges", "method": {"name": "r²SCAN with spin–orbit coupling", "program": "dft", "known_error": "In our tests on 11 semiconductors with no atom heavier than tellurium, r²SCAN's split-off energies were typically 5% under the measured ones (in Carrier and Wei, arXiv:cond-mat/0403409), while its gaps are usually too narrow, and its spin splittings have had only one test against measurement (Sakano et al., arXiv:1205.3005)."}, "notes": ["The bands, and so the gap, were made self-consistent with spin–orbit coupling, with no atom moved.", "The crystal has an inversion, which with time reversal keeps every level twofold, so no band's spins are split.", "The remaining notes are on the crystal's structure and ground state.", "The gap of a halide in r²SCAN+rVV10 is typically 25 to 35% too narrow, by our tests."], "values": {"r²SCAN_gap_without_the_coupling_eV": 4.29, "r²SCAN_gap_with_the_coupling_eV": 4.29, "valence_top_at": "Γ", "conduction_bottom_at": "Γ", "valence_spin_splitting_meV": 0, "valence_spin_splitting_coefficient_α_eV_Å": 0, "conduction_spin_splitting_meV": 0, "conduction_spin_splitting_coefficient_α_eV_Å": 0}, "structure": {"cell": {"a": 15.714, "b": 3.425, "c": 6.944, "beta": 103.22}, "sites": [["Mg", "4i", 0.1385, 0, 0.0747], ["Mg", "4i", 0.4988, 0, 0.7907], ["N", "2a", 0, 0, 0], ["Cl", "2c", 0, 0, 0.5], ["Cl", "4i", 0.3348, 0, 0.1609], ["Cl", "4i", 0.3365, 0, 0.6712]], "relaxed_in": "r²SCAN+rVV10", "starting_structure": "a calculated one from the Alexandria database"}, "ground_state": {"method": "r²SCAN+rVV10", "program": "dft", "energy_above_hull_meV_per_atom": 32, "magnetic_order": "none"}, "notes_on_the_results": {"notes": ["Without the coupling, neither edge is a threefold level that lies clear of the other bands, so no split-off energy is given."]}, "run_times": {"this_property": ["r²SCAN single point, 2 runs (10 atoms): 7 s (60 k-points) and 15 s (240 k-points) on 4 vCPUs (Intel Xeon).", "r²SCAN single point with band energies, 2 runs (10 atoms, 60 k-points): 8 s (bands at 16 k-points) and 17 s (bands at 86 k-points) on 4 vCPUs (Intel Xeon).", "r²SCAN+SOC single point with band energies (10 atoms, 60 k-points, with a search for the band edges over many further k-points): 14 s on 16 vCPUs (Intel Xeon).", "Together these used 6.9 vCPU-minutes."]}}